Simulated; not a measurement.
{"formula": "CrFeNi2", "space_group": "P4/mmm", "property": "magnetocrystalline anisotropy and orbital moments", "method": {"name": "r²SCAN with spin–orbit coupling, in the projected form, by second variation, summed by tetrahedra", "program": "dft", "known_error": "On 20 ferromagnetic metals in our tests, given their measured structures and orders, it had the measured easy direction for 16 and the anisotropy constant within a factor of two for 10, but another order can reverse its sign. r²SCAN has no unique form for spins that can tilt. On 60 random magnets with small cells, in the DFT code but with smearing, older PAW data and coarser k-meshes, the spin–orbit part in its multicollinear form, which we trust less, differed from the projected form's by a median of 21%, and had the other sign for 6. In the projected form, second variation came within 10% of self-consistent runs for 56 of the 58 of those that had both."}, "notes": ["In the calculated order, spins are opposed in all of the Cr–Fe pairs at 2.54 Å and in none of the Cr–Cr pairs at 3.54 Å. The real crystal's pattern can be another.", "The anisotropy is for 0 K, and includes the dipolar energy. We haven't tested the orbital moments against measurements.", "The remaining notes are on the crystal's structure and ground state.", "r²SCAN puts the magnetic metals Cr, Fe and Co too low in energy beside many of their compounds, so one that has been made can seem unstable, most of all where that element is among its competing phases.", "r²SCAN can give a metal moments that are too large, or that the real one lacks, and can choose the wrong order."], "structure": {"cell": {"a": 3.591, "c": 3.542}, "sites": [["Cr", "1a", 0, 0, 0], ["Fe", "1c", 0.5, 0.5, 0], ["Ni", "2e", 0, 0.5, 0.5]], "relaxed_in": "r²SCAN", "starting_structure": "a calculated one from the Alexandria database"}, "values": {"anisotropy_constant_MJ_per_m3": -0.092, "anisotropy_energy_meV_per_magnetic_atom": -0.013, "easy_plane_at_right_angles_to": "c", "direction_is_clear_of_the_k_point_error": true, "orbital_moments_μB": {"spins along c": {"Cr": -0.008, "Fe": 0.058, "Ni": 0.013}, "spins along a": {"Cr": 0.001, "Fe": 0.051, "Ni": 0.016}}}, "ground_state": {"method": "r²SCAN", "program": "dft", "energy_above_hull_meV_per_atom": 83, "magnetic_order": "ferrimagnetic"}, "notes_on_the_results": {"notes": ["Spin–orbit coupling is added to the collinear state by second variation. In r²SCAN the spin moments within atomic spheres are Cr 2.83, Fe −2.89, Ni −0.08 μB. The magnetic atoms are taken to be those of Cr and Fe.", "The spins lie in the plane at right angles to c. Along c they cost 0.0131 meV per magnetic atom more, so K = −0.092 MJ/m³, to within about 0.017 from the k-points and how they are summed.", "In meV per magnetic atom, the energy along a less that along c is made of −0.086 from spin–orbit coupling in second variation with smearing, +0.005 from removing the smearing and +0.068 from the dipolar fields between the atoms (without a sample's shape). Half the change in each element's spin–orbit energy is Cr −0.008, Fe +0.001, Ni −0.077. That splits what two elements cause together equally between them, and would add up to the first part if second order were exact.", "Orbital moments are means over a site's atoms, projected on orthogonalised (Löwdin) atomic orbitals, in second variation, and positive where parallel to the atom's spin.", "The dipolar part is summed over the spin density of the run without spin–orbit coupling. It leaves out each atom's field on itself, taking an atom to be all the points that lie nearest to it.", "In its projected form, r²SCAN sees the spin density only along the direction that is being tested, so a tilt of the spins away from that direction has no exchange field.", "The finest k-mesh has 6,912 points. The directions' energies are summed on it by tetrahedra, which have no smearing but converge more slowly with the k-mesh. The density, the spin and orbital moments and the elements' shares have a Gaussian smearing of 0.1 eV. The PAW data and the cutoff, of 561 eV, are the defaults of the DFT code."]}, "run_times": {"this_property": ["r²SCAN single point (4 atoms, 864 k-points, spin-polarised): 25 s on 4 vCPUs (Intel Xeon).", "NumPy and SciPy, dipolar sum over the spin density: 3 s on 4 vCPUs (Intel Xeon).", "r²SCAN single point with force-theorem magnetic anisotropy, continued from the converged state (4 atoms, 864 k-points, 6,912-point k-mesh for the non-self-consistent bands, spin-polarised): 3.0 min on 4 vCPUs (Intel Xeon).", "Together these used 14 vCPU-minutes."]}}